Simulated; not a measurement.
{"formula": "Sr8La3Ru3O21", "space_group": "P1", "property": "effective masses", "method": {"name": "r²SCAN without spin–orbit coupling or phonons, as the bare bands' conductivity masses, averaged over each edge's carriers at 300 K", "program": "The DFT code and BoltzTraP2 26.3.1"}, "notes": ["A carrier's mass is the harmonic mean over directions.", "The distance to the next band is the least at one k-point, among the states within 0.1 eV of the edge.", "The moments are held in their order, which a real crystal may have lost at 300 K. Another order, even of nearly the same energy, can halve or double a heavy mass.", "Values are capped at 50 mₑ. A heavier mass is only rough, and the interpolation's noise can make it far too light.", "The remaining notes are on the crystal's structure and ground state.", "r²SCAN can choose the wrong magnetic order, or give one to a crystal that really has none."], "caution": "Some of these results are doubtful; see the notes after them.", "values": {"electron_mass_mₑ": 26, "electron_masses_by_direction_mₑ": {"along b": 9.4, "at 3° from the normal to the bc plane": "over 50", "normal to the ab plane": "over 50"}, "electron_density_of_states_mass_mₑ": 9.8, "effective_density_of_conduction_states_at_300_K_per_cm3": 7.6e+20, "distance_to_the_next_conduction_band_of_its_spin_eV": 0.01, "hole_mass_mₑ": "over 50", "hole_masses_by_direction_mₑ": {"at 3° from b": 34, "at 8° from the normal to the bc plane": "over 50", "at 12° from the normal to the ab plane": "over 50"}, "hole_density_of_states_mass_mₑ": 13, "effective_density_of_valence_states_at_300_K_per_cm3": 1.1e+21, "distance_to_the_next_valence_band_of_its_spin_eV": 0.05}, "structure": {"cell": {"a": 5.739, "b": 6.909, "c": 14.63, "alpha": 98.82, "beta": 89.89, "gamma": 114.1}, "sites": [["Sr", "1a", 0, 0, 0], ["Sr", "1a", 0.0322, 0.1119, 0.7248], ["Sr", "1a", 0.0613, 0.148, 0.4852], ["Sr", "1a", 0.3425, 0.6656, 0.6638], ["Sr", "1a", 0.3854, 0.7955, 0.1373], ["Sr", "1a", 0.4681, 0.9284, 0.8782], ["Sr", "1a", 0.6909, 0.4309, 0.0599], ["Sr", "1a", 0.7926, 0.5665, 0.5145], ["La", "1a", 0.1398, 0.2924, 0.2547], ["La", "1a", 0.4106, 0.8265, 0.3926], ["La", "1a", 0.714, 0.4677, 0.805], ["Ru", "1a", 0.2059, 0.459, 0.9367], ["Ru", "1a", 0.5419, 0.1233, 0.6008], ["Ru", "1a", 0.8901, 0.7854, 0.2643], ["O", "1a", 0.0918, 0.6752, 0.9789], ["O", "1a", 0.182, 0.5293, 0.8106], ["O", "1a", 0.1875, 0.905, 0.5832], ["O", "1a", 0.1931, 0.4655, 0.4083], ["O", "1a", 0.2109, 0.3931, 0.0624], ["O", "1a", 0.2517, 0.9888, 0.2748], ["O", "1a", 0.3033, 0.2326, 0.8826], ["O", "1a", 0.4406, 0.3568, 0.6436], ["O", "1a", 0.452, 0.0606, 0.0446], ["O", "1a", 0.5204, 0.1796, 0.476], ["O", "1a", 0.5235, 0.6034, 0.2515], ["O", "1a", 0.5497, 0.0737, 0.7277], ["O", "1a", 0.5615, 0.6516, 0.9576], ["O", "1a", 0.6491, 0.8878, 0.551], ["O", "1a", 0.7753, 0.7876, 0.7803], ["O", "1a", 0.8064, 0.0268, 0.3207], ["O", "1a", 0.8563, 0.2537, 0.915], ["O", "1a", 0.8683, 0.8804, 0.1506], ["O", "1a", 0.9023, 0.3413, 0.6192], ["O", "1a", 0.9336, 0.7617, 0.3877], ["O", "1a", 0.9667, 0.5529, 0.2154]], "relaxed_in": "r²SCAN", "starting_structure": "a calculated one from the Alexandria database"}, "ground_state": {"method": "r²SCAN", "program": "dft", "energy_above_hull_meV_per_atom": 33, "magnetic_order": "antiferromagnetic"}, "notes_on_the_results": {"notes": ["Electrons: 9.38 mₑ along b, 140 at 3° from the normal to the bc plane and 910 normal to the ab plane, with a harmonic mean of 26.2. Their density-of-states mass, with all bands and valleys, is 9.75 mₑ. At the edge's own wavevector, the next band of its spin lies 0.14 eV higher. Among the states within 0.1 eV of the edge, that vertical distance falls to about 0.01 eV.", "Holes: 33.6 mₑ at 3° from b, 190 at 8° from the normal to the bc plane and 420 at 12° from the normal to the ab plane, with a harmonic mean of 80. Their density-of-states mass, with all bands and valleys, is 12.7 mₑ. At the edge's own wavevector, the next band of its spin lies 0.09 eV lower. Among the states within 0.1 eV of the edge, that vertical distance falls to about 0.05 eV.", "The gap of these bands, 0.12 eV, is well under HSE06's, 0.88, but HSE06 can overstate the gaps of such compounds, so either may be the nearer.", "The real crystal may be a metal, without these band edges.", "The magnetic cell is twice as large as the crystal's primitive cell. That folds the bands, so the next band can be the same one, brought from another wavevector.", "The remaining notes are on the crystal's structure and ground state.", "Without a U, the gap in r²SCAN of a compound with moments on an open d shell can be several times too narrow.", "The ground state leaves out spin–orbit coupling, which is strong on Ru, and can change or remove the moments, and with them the order and any gap."], "on_the_method": {"known_error": "We have no test on magnets or on bands as narrow as its electrons' and holes', whose masses depend strongly on the functional, and whose real carriers often hop as small polarons."}}, "run_times": {"this_property": ["r²SCAN single point with band energies, 6 runs (70 atoms, 120 k-points, spin-polarised): from 4.3 min (bands at 24 k-points) to 48 min (bands at 160 k-points) on 16 vCPUs, summing to 1.9 h.", "BoltzTraP2, band interpolation and Boltzmann transport (70 atoms, 20 bands, 36 irreducible k-points): 3 s on 4 vCPUs (AMD EPYC).", "Together these used 30 vCPU-hours."]}}